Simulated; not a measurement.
{"formula": "Ag4NiF7", "space_group": "P-1", "property": "plasma frequency and Fermi velocity", "method": {"name": "r²SCAN+U (U = 2.4 eV on Ni)", "program": "The DFT code and BoltzTraP2 26.3.1", "known_error": "In our tests on 28 metals, its plasma frequencies missed the measured ones by 13% in the median and were mostly too high, most of all in the magnets Fe and FeSn, at 1.7 and 2.6 times the measured."}, "notes": ["BoltzTraP2 interpolated the bands from 946 irreducible k-points. The sums over the Fermi surface are at 300 K, without spin–orbit coupling. The plasma frequency is Drude's, unscreened. All electrons are taken to have one mean free path λ, which isn't calculated. Correlations that make electrons heavier are left out.", "These figures depend on the U, and this method can leave a real Mott insulator metallic.", "These are the figures of the magnetic order that is given, and can change much with that order.", "The remaining notes are on the crystal's structure and ground state.", "r²SCAN+U can choose the wrong magnetic order, or give one to a crystal that really has none."], "caution": "Some of these results are doubtful; see the notes after them.", "structure": {"cell": {"a": 3.868, "b": 5.321, "c": 8.202, "alpha": 74.99, "beta": 80.71, "gamma": 86.68}, "sites": [["Ag", "2i", 0.2637, 0.8289, 0.3873], ["Ag", "2i", 0.4725, 0.4017, 0.18], ["Ni", "1a", 0, 0, 0], ["F", "1d", 0.5, 0, 0], ["F", "2i", 0.0094, 0.365, 0.859], ["F", "2i", 0.092, 0.8951, 0.7765], ["F", "2i", 0.29, 0.2955, 0.477]], "relaxed_in": "r²SCAN+U (U = 2.4 eV on Ni)", "starting_structure": "a calculated one from the Alexandria database"}, "values": {"plasma_frequency_eV": 1.4, "rms_fermi_velocity_1e5_m_per_s": 1.51, "resistivity_times_mean_free_path_1e-16_ohm_m2": 39.7, "lowest_plasma_frequency_eV": 0.28, "highest_plasma_frequency_eV": 2.34, "resistivity_times_mean_free_path_along_best_axis_1e-16_ohm_m2": 14.3, "resistivity_times_mean_free_path_along_worst_axis_1e-16_ohm_m2": 826}, "ground_state": {"method": "r²SCAN+U", "program": "dft", "energy_above_hull_meV_per_atom": 39, "magnetic_order": "antiferromagnetic"}, "notes_on_the_results": {"notes": ["The plasma frequency is 2.34 eV along a, 0.55 at 11° from [01−1] and 0.28 at 18° from [011], with a root mean square of 1.40. On their own k-mesh, these sums have 0.44 states per eV and atom at the Fermi level.", "The resistivity times λ is 14.3 × 10⁻¹⁶ Ω m² along a, 221 at 10° from [01−1] and 826 at 18° from [011], with a harmonic mean of 39.7.", "Its free electrons move almost only along one direction. Such a metal often opens a gap by a Peierls distortion, which needs a larger cell or less symmetry than the relaxation allows.", "The remaining notes are on the crystal's structure and ground state.", "The crystal's relaxation began in space group C2/m with 12 atoms in the primitive cell, and didn't keep that symmetry.", "Against the structure on which the magnetic orders were first compared, the lowest one's relaxation strains the crystal by up to 6.5% and shifts atoms by up to 0.24 Å.", "The ground state's Fermi level lies about 0.2 eV below a gap of about 1.4 eV, with 2 holes between them for every 24 atoms.", "The crystal comes out as a metal with its U, which suits insulators: a U favours moments, and an order of charges or orbitals that would open a gap can be missed."]}, "run_times": {"this_property": ["r²SCAN+U single point with band energies, 11 runs (24 atoms, 360 k-points, spin-polarised): from 91 s to 2.0 min (both of those: bands at 237 k-points) on 16 vCPUs (AMD EPYC), summing to 19 min.", "BoltzTraP2, band interpolation and Boltzmann transport, 3 runs (24 atoms, 12 bands): from 5 s (121 irreducible k-points) to 6 s (946 irreducible k-points) on 4 vCPUs (AMD EPYC), summing to 16 s.", "Together these used 5.2 vCPU-hours."]}}